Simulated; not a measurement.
{"formula": "PbMgZnF6", "space_group": "P-31c", "property": "spin–orbit splittings at the band edges", "method": {"name": "r²SCAN with spin–orbit coupling", "program": "dft", "known_error": "In our tests on 11 semiconductors with no atom heavier than tellurium, r²SCAN's split-off energies were typically 5% under the measured ones (in Carrier and Wei, arXiv:cond-mat/0403409), while its gaps are usually too narrow, and its spin splittings have had only one test against measurement (Sakano et al., arXiv:1205.3005)."}, "notes": ["The bands, and so the gap, were made self-consistent with spin–orbit coupling, with no atom moved.", "The crystal has an inversion, which with time reversal keeps every level twofold, so no band's spins are split.", "Coordinates of k are in the reciprocal axes of the conventional cell.", "The remaining notes are on the crystal's structure and ground state.", "Without spin–orbit coupling, the gap in r²SCAN of a halide of Tl or Pb is typically about 10% too narrow.", "With spin–orbit coupling a gap in r²SCAN is usually too narrow, so it needn't be nearer the real one than the gap without."], "values": {"r²SCAN_gap_without_the_coupling_eV": 5.09, "r²SCAN_gap_with_the_coupling_eV": 4.66, "valence_top_at": "near k = (0.33, 0.33, 0.4)", "conduction_bottom_at": "Γ", "valence_spin_splitting_meV": 0, "valence_spin_splitting_coefficient_α_eV_Å": 0, "conduction_spin_splitting_meV": 0, "conduction_spin_splitting_coefficient_α_eV_Å": 0}, "structure": {"cell": {"a": 5.305, "c": 10.461}, "sites": [["Pb", "2b", 0, 0, 0], ["Mg", "2c", "1/3", "2/3", 0.25], ["Zn", "2d", "2/3", "1/3", 0.25], ["F", "12i", 0.0061, 0.3728, 0.1449]], "relaxed_in": "r²SCAN", "starting_structure": "a calculated one from the Alexandria database"}, "ground_state": {"method": "r²SCAN", "program": "dft", "energy_above_hull_meV_per_atom": 19, "magnetic_order": "none"}, "notes_on_the_results": {"notes": ["Without the coupling, neither edge is a threefold level that lies clear of the other bands, so no split-off energy is given."]}, "run_times": {"this_property": ["r²SCAN+SOC single point with band energies (18 atoms, 48 k-points, with a search for the band edges over many further k-points): 9 s on 16 vCPUs (AMD EPYC)."]}}